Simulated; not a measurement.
{"molecule": "CoMe", "what": "How methylcobalt ionises, takes up an electron and breaks into ions, in the gas", "formula": "CH3Co", "ligands": {"Me": "methyl"}, "about": "Each species is calculated as one molecule in vacuum, in its lowest form found. Molecules are chosen to fill series, and some have never been made.", "series": ["The ions of MMe, in the gas", "The ions of CoX, in the gas", "The ions of CoMe(CO)ₙ, in the gas", "Ions by the loss of Me from MMe, in the gas", "Ions by the loss of X from CoX, in the gas", "Ions by the loss of Me from CoMe(CO)ₙ, in the gas"], "method": {"program": "PySCF 2.15.1, with density fitting. Our own code converges most of its orbitals, by direct minimisation, moves the atoms, and does some of its sums in a faster order.", "structures": "Relaxed in ωB97X-D3(BJ) and def2-TZVP (def2-SVP on C and H past 12 atoms), with core potentials beyond Kr, and with diffuse s and p functions for an anion. Differences of its forces gave the harmonic vibrations. Hirshfeld's charges and spins rest on spherical, spin-restricted Hartree–Fock atoms in their ground configurations, with fractional fillings.", "search": "A neutral's shapes, conformers and spins were searched with the learned potential OrbMol-v2, and then with DFT. Each ion was relaxed in its likely spins, first in def2-SVP, from the neutral's structure, from forms that the potential proposed and, with up to 8 atoms, from stretched and bent ones. It's the lowest form that any start reached, even if its bonds changed. Other isomers weren't searched for, and may lie lower.", "energies": "Differences of single points on those structures, with all electrons and scalar relativity (X2C), in x2c-TZVPPall with diffuse s, p and d functions (on H, x2c-TZVPall with a diffuse s). Each electronic state is the lowest found in ωB97X-D3(BJ), and the other methods start from it. Open shells are unrestricted, and so is a singlet where that was found to lower it. The main method is ωB97M-V, whose VV10 term is added after convergence, and B2GP-PLYP is a double hybrid. Each species has the spin that is lowest in ωB97M-V, unless all three other functionals put another lower. PBE0, and r²SCAN more so, tend to spread a hole or an extra electron too widely, which makes such ions too stable. An anion counts only if it holds its electron, in ωB97M-V and at its own structure, since the energy of one that doesn't depends on the basis.", "CCSD(T)": "On BHandHLYP's determinant of the same state, in x2c-QZVPPall with diffuse s to f functions (on H, x2c-TZVPPall with diffuse s and p). The empty orbitals are cut to the natural ones with fillings over about 10⁻⁴, and MP2 adds the rest. The valence is correlated, with the outer core of groups 1 to 12 and the filled d shell of groups 13 and 14. It isn't extrapolated to a complete basis.", "shared_terms": "Every method's value includes the same spin–orbit shift, from two-component X2C with Boettger's screening, in a split-valence basis, with 30% exact and 70% non-collinear Slater exchange, whose spin part is scaled where a transition metal's spin would otherwise change. In tests that scaling itself lowered a state by up to 0.14 eV (2% of an ionisation energy), and which states had it isn't recorded. The shift can also miss much of a degenerate level's lowering, which matters most in small radicals of heavy metals. Adiabatic values and thresholds are for 0 K, with the same unscaled zero-point energies. Vertical ones have none. An affinity is positive where the anion lies below the neutral.", "neutrals_whose_search_was_refined_in_PBE0-D3(BJ)_in_dft": ["CH3"]}, "checks_against_measurements": ["On 24 measured vertical ionisation energies of transition metals' compounds (d⁰ and d¹⁰ halides and oxides, metallocenes and two carbonyls), ωB97M-V is off by a mean of 0.22 eV (2.3%), which passes the limit of 5% that was set beforehand, as do its trends. It had no case like this one, so this counts as unchecked.", "On 23 measured adiabatic ionisation energies of transition metals' compounds (small oxides, carbonyls, Cp compounds and three monofluorides), ωB97M-V is off by a mean of 0.22 eV (2.9%), which passes the limit of 5% that was set beforehand, as do its trends. It had no case like this one, so this counts as unchecked.", "On 36 measured adiabatic electron affinities of transition metals' compounds (mostly oxides and carbonyls, with only two halides), ωB97M-V is off by a mean of 0.20 eV (9.8%), which passes the limit of 12% that was set beforehand, as do its trends. It had no case like this one, so this counts as unchecked.", "On 14 measured vertical detachment energies (two thirds of them of metal halides' closed-shell anions), ωB97M-V is off by a mean of 0.13 eV (2.7%), but that is too few to judge. It gave no value for 1 more. Its mean signed error is -2.0%, and its largest is 0.22 eV. Its differences between related molecules are 17% off, and 5 of the 5 that are clearly not zero have the right sign. The other methods' mean errors are PBE0-D3(BJ) 11.1% on 14, r²SCAN-D4 15.0% on 14, B2GP-PLYP-D3(BJ) 5.4% on 14, CCSD(T) 1.2% on 14.", "On 16 measured thresholds of dissociative ionisation (of halomethanes, three hydrides and three carbonyls), ωB97M-V is off by a mean of 0.25 eV (2.1%), which passes the limit of 3% that was set beforehand, as do its trends. It had no case like this one, so this counts as unchecked.", "Vertical affinities and the other thresholds have no check of their own."], "check_of_the_search": "120 of these molecules, of up to 25 atoms, were drawn at random and calculated again from other starts, with twice the search. Of 63 main-group ones, 59 kept their ionisation energies and adiabatic affinity within 0.05 eV (about 0.5% of an ionisation energy), and in 1 a value changed by over 0.2 eV or only one search found the ion. Of 57 with a transition metal, 54 kept their ionisation energies and adiabatic affinity within 0.05 eV (about 0.5% of an ionisation energy), and in none a value changed by over 0.2 eV or only one search found the ion.", "check_in_a_second_code": "Psi4 1.11 repeated ωB97M-V's single points for 56 small molecules drawn at random, from its own first guess and with no search for the electronic state. Of 99 adiabatic ionisation energies and affinities, 88 agree within 0.02 eV (about 0.2% of an ionisation energy, or 1% of an affinity), and 9 differ by over 0.1 eV. In 8 of those Psi4's total energies are the higher, as they would be if it stopped in a higher state. The median difference is 0.3 meV. ", "doubts": ["Some of these results are doubtful; see the notes after them."], "ionisation": {"vertical_ionisation_energy": {"eV": {"ωB97M-V": 7.63, "PBE0-D3(BJ)": 7.48, "r²SCAN-D4": 7.68, "B2GP-PLYP-D3(BJ)": 7.16, "CCSD(T)": 7.51}, "agreement": "They agree on its sign, and span 0.52 eV (7% of ωB97M-V's).", "of_which_eV": {"spin–orbit": 0.0}}, "adiabatic_ionisation_energy": {"eV": {"ωB97M-V": 7.62, "PBE0-D3(BJ)": 7.46, "r²SCAN-D4": 7.65, "B2GP-PLYP-D3(BJ)": 7.15, "CCSD(T)": 7.49}, "agreement": "They agree on its sign, and span 0.50 eV (7% of ωB97M-V's).", "of_which_eV": {"zero-point": 0.0, "spin–orbit": 0.01}}, "the_ion's_relaxation_from_the_neutral's_structure_in_ωB97M-V_eV": -0.01, "the_orbital_that_is_emptied_in_ωB97M-V": {"percent_on": {"Co 4s": 47, "Co 3d": 47, "C 2p": 5}, "rms_radius_Å": 1.4, "without_that_electron_it_is_a": "quartet"}}, "attachment": {"vertical_electron_affinity": {"eV": {"ωB97M-V": 0.45, "PBE0-D3(BJ)": 0.57, "r²SCAN-D4": 0.63, "B2GP-PLYP-D3(BJ)": 0.67, "CCSD(T)": 0.63}, "agreement": "They agree on its sign, and span 0.22 eV (49% of ωB97M-V's).", "of_which_eV": {"spin–orbit": 0.0}}, "adiabatic_electron_affinity": {"eV": {"ωB97M-V": 0.51, "PBE0-D3(BJ)": 0.61, "r²SCAN-D4": 0.67, "B2GP-PLYP-D3(BJ)": 0.73, "CCSD(T)": 0.66}, "agreement": "They agree on its sign, and span 0.22 eV (43% of ωB97M-V's).", "of_which_eV": {"zero-point": 0.04, "spin–orbit": -0.01}}, "anion's_vertical_detachment_energy": {"eV": {"ωB97M-V": 0.56, "PBE0-D3(BJ)": 0.67, "r²SCAN-D4": 0.75, "B2GP-PLYP-D3(BJ)": 0.8, "CCSD(T)": 0.77}, "agreement": "They agree on its sign, and span 0.24 eV (43% of ωB97M-V's).", "of_which_eV": {"spin–orbit": 0.0}}, "the_ion's_relaxation_from_the_neutral's_structure_in_ωB97M-V_eV": -0.03, "the_extra_electron's_orbital_in_the_relaxed_anion_in_ωB97M-V": {"percent_on": {"Co 4s": 49, "C 2p": 14, "C 2s": 5, "beyond the free atoms' filled and partly filled shells": 28}, "rms_radius_Å": 2.6, "without_that_electron_it_is_a": "triplet"}}, "breaking": {"a_threshold_is": "The least energy that an electron has to bring, for two parts at rest in their lowest forms. An ion can appear later than that, since no barrier or rate of breaking is calculated, and attachment happens only at the molecule's resonances, which aren't calculated either. A negative threshold means that the step gives out energy. To break a bond into neutrals or an ion pair, an electron usually has to excite the molecule first, which can take several eV more than the energy given. Only the breaks that are listed were calculated, and another, such as one within a ligand or the loss of H2 or HX, may need less.", "breaks": [{"parts": [{"species": "Co", "name": "cobalt atom", "spins": {"Co": "quartet", "Co⁺": "triplet", "Co⁻": "triplet"}, "in_ωB97M-V_eV": {"adiabatic ionisation energy": 7.25, "adiabatic electron affinity": 1.0}}, {"species": "CH3", "name": "methyl radical", "spins": {"CH3": "doublet", "CH3⁺": "singlet", "CH3⁻": "singlet"}, "in_ωB97M-V_eV": {"adiabatic ionisation energy": 9.74, "adiabatic electron affinity": 0.05}}], "thresholds": [{"bond dissociation energy at 0 K": "CoMe → Co + CH3", "eV": {"ωB97M-V": 2.61, "PBE0-D3(BJ)": 2.35, "r²SCAN-D4": 2.36, "B2GP-PLYP-D3(BJ)": 1.75, "CCSD(T)": 2.55}, "agreement": "They agree on its sign, and span 0.86 eV (33% of ωB97M-V's).", "of_which_eV": {"zero-point": -0.12, "spin–orbit": 0.0}}, {"dissociative ionisation": "e⁻ + CoMe → Co⁺ + CH3 + 2 e⁻", "eV": {"ωB97M-V": 9.86, "PBE0-D3(BJ)": 9.97, "r²SCAN-D4": 10.34, "B2GP-PLYP-D3(BJ)": 9.17, "CCSD(T)": 9.95}, "agreement": "They agree on its sign, and span 1.17 eV (12% of ωB97M-V's).", "of_which_eV": {"zero-point": -0.12, "spin–orbit": -0.05}, "dissociation_energy_of_CoMe⁺_into_these_in_ωB97M-V_eV": 2.24}, {"dissociative ionisation": "e⁻ + CoMe → Co + CH3⁺ + 2 e⁻", "eV": {"ωB97M-V": 12.34, "PBE0-D3(BJ)": 12.34, "r²SCAN-D4": 12.51, "B2GP-PLYP-D3(BJ)": 11.52, "CCSD(T)": 12.36}, "agreement": "They agree on its sign, and span 0.99 eV (8% of ωB97M-V's).", "of_which_eV": {"zero-point": -0.08, "spin–orbit": 0.0}, "dissociation_energy_of_CoMe⁺_into_these_in_ωB97M-V_eV": 4.72}, {"dissociative attachment": "e⁻ + CoMe → Co⁻ + CH3", "eV": {"ωB97M-V": 1.61, "PBE0-D3(BJ)": 1.48, "r²SCAN-D4": 1.45, "B2GP-PLYP-D3(BJ)": 0.88, "CCSD(T)": 1.49}, "agreement": "They agree on its sign, and span 0.73 eV (45% of ωB97M-V's).", "of_which_eV": {"zero-point": -0.12, "spin–orbit": 0.0}, "dissociation_energy_of_CoMe⁻_into_these_in_ωB97M-V_eV": 2.12}, {"dissociative attachment": "e⁻ + CoMe → Co + CH3⁻", "eV": {"ωB97M-V": 2.56, "PBE0-D3(BJ)": 2.42, "r²SCAN-D4": 2.49, "B2GP-PLYP-D3(BJ)": 1.8, "CCSD(T)": 2.5}, "agreement": "They agree on its sign, and span 0.76 eV (30% of ωB97M-V's).", "of_which_eV": {"zero-point": -0.15, "spin–orbit": 0.0}, "dissociation_energy_of_CoMe⁻_into_these_in_ωB97M-V_eV": 3.06}, {"ion pair": "e⁻ + CoMe → Co⁺ + CH3⁻ + e⁻", "eV": {"ωB97M-V": 9.81, "PBE0-D3(BJ)": 10.04, "r²SCAN-D4": 10.47, "B2GP-PLYP-D3(BJ)": 9.21, "CCSD(T)": 9.89}, "agreement": "They agree on its sign, and span 1.26 eV (13% of ωB97M-V's).", "of_which_eV": {"zero-point": -0.15, "spin–orbit": -0.05}}]}], "notes": ["In ωB97M-V the lowest dissociative ionisation here is e⁻ + CoMe → Co⁺ + CH3 + 2 e⁻, at 9.86 eV. It's the lowest in the other methods too.", "In ωB97M-V the lowest dissociative attachment here is e⁻ + CoMe → Co⁻ + CH3, at 1.61 eV. It's the lowest in the other methods too."]}, "structures": [{"species": "CoMe", "spin": "triplet", "⟨S²⟩_in_ωB97M-V": 2.09, "spins_relaxed": ["singlet", "triplet", "quintet"], "starts_relaxed": {"by the learned potential": 42, "by DFT": 15}, "in_ωB97X-D3(BJ)": {"parts": [{"part": "Co", "count": 1, "Hirshfeld_charge_e": 0.18, "Hirshfeld_spin": 1.99}, {"part": "Me", "count": 1, "distances_Å": {"Co–C": 1.932}, "Hirshfeld_charge_e": -0.18, "Hirshfeld_spin": 0.01}], "zero_point_energy_eV": 0.937, "harmonic_wavenumbers_cm⁻¹": "531 602 603 1149 1448 1448 3050 3140 3140", "atoms_Å": "Co 0.000 0.000 0.000; C 0.776 -0.506 1.695; H 0.856 -1.596 1.748; H 1.770 -0.062 1.787; H 0.138 -0.147 2.508"}}, {"species": "CoMe⁺", "spin": "quartet", "⟨S²⟩_in_ωB97M-V": 3.76, "spins_relaxed": ["doublet", "quartet"], "starts_relaxed": {"by the learned potential": 24, "by DFT": 6}, "in_ωB97X-D3(BJ)": {"parts": [{"part": "Co", "count": 1, "Hirshfeld_charge_e": 0.89, "Hirshfeld_spin": 2.78}, {"part": "Me", "count": 1, "distances_Å": {"Co–C": 1.918}, "Hirshfeld_charge_e": 0.11, "Hirshfeld_spin": 0.22}], "zero_point_energy_eV": 0.937, "harmonic_wavenumbers_cm⁻¹": "545 586 587 1181 1414 1414 3050 3168 3168", "atoms_Å": "Co 0.000 0.000 0.000; C 0.746 -0.471 1.703; H 0.813 -1.562 1.728; H 1.730 0.001 1.760; H 0.063 -0.087 2.465"}}, {"species": "CoMe⁻", "spin": "quartet", "⟨S²⟩_in_ωB97M-V": 3.78, "spins_relaxed": ["doublet", "quartet"], "electronic_energies_of_other_low_spins_over_this_one_eV": {"doublet": {"ωB97M-V": 0.35, "PBE0-D3(BJ)": 0.34, "r²SCAN-D4": 0.3, "B2GP-PLYP-D3(BJ)": -0.17, "note": "This is a mixture of spins (⟨S²⟩ is 1.67 in ωB97M-V), so the pure doublet's gap may differ much."}}, "starts_relaxed": {"by the learned potential": 20, "by DFT": 6}, "in_ωB97X-D3(BJ)": {"parts": [{"part": "Co", "count": 1, "Hirshfeld_charge_e": -0.56, "Hirshfeld_spin": 2.86}, {"part": "Me", "count": 1, "distances_Å": {"Co–C": 2.023}, "Hirshfeld_charge_e": -0.44, "Hirshfeld_spin": 0.14}], "zero_point_energy_eV": 0.896, "harmonic_wavenumbers_cm⁻¹": "424 481 482 1092 1446 1446 2978 3054 3054", "atoms_Å": "Co 0.000 0.000 0.000; C 0.787 -0.496 1.796; H 0.885 -1.588 1.894; H 1.785 -0.052 1.924; H 0.147 -0.137 2.617"}}], "notes_on_the_results": {"doubts": ["The double hybrid lies 0.82 eV outside the other functionals' range for e⁻ + CoMe → Co + CH3⁺ + 2 e⁻ (and over 0.6 eV for 2 more thresholds). Either side may be wrong, as where one determinant describes a species badly.", "In the reference determinant of CCSD(T), CoMe is a mixture of spins (⟨S²⟩ is 2.45, against 2.00 for a pure triplet), which makes CCSD(T) and B2GP-PLYP-D3(BJ) less sure.", "In B2GP-PLYP-D3(BJ), CoMe slid away from the electronic state that it started in.", "The methods disagree on the spin of CoMe⁻: the doublet is lower in B2GP-PLYP-D3(BJ), by up to 0.17 eV. The relaxed CoMe⁻ is taken as the quartet in every method.", "In the reference determinant of CCSD(T), CoMe at the anion's structure is a mixture of spins (⟨S²⟩ is 2.56, against 2.00 for a pure triplet), which makes CCSD(T) and B2GP-PLYP-D3(BJ) less sure.", "In B2GP-PLYP-D3(BJ), CoMe at the anion's structure slid away from the electronic state that it started in."]}, "run_times": ["search over shapes, conformers and spins, with the learned potential OrbMol-v2 (5 atoms): 10 s on 4 vCPUs (Intel Xeon).", "ωB97X-D3(BJ) relaxations of a neutral species, with its vibrations, and its single points in four functionals and with spin–orbit coupling, and its ions at that structure, its Hartree–Fock orbitals and its dipole in small fields, in PySCF, 3 runs (1 to 5 atoms): 35 to 345 s each on 4 vCPUs (AMD EPYC).", "CCSD(T) in a quadruple-zeta basis, in PySCF, 3 runs (5 atoms): 71 to 372 s each on 8 vCPUs (AMD EPYC).", "search over the ions' shapes, conformers and spins, with the learned potential OrbMol-v2, 2 runs (4 to 5 atoms): 18 to 24 s each on 4 vCPUs (AMD EPYC).", "ωB97X-D3(BJ) relaxations of a cation, with its vibrations, and its single points in four functionals and with spin–orbit coupling, in PySCF, 3 runs (1 to 5 atoms): 17 to 191 s each on 4 vCPUs (AMD EPYC).", "ωB97X-D3(BJ) relaxations of an anion, with its vibrations, and its single points in four functionals and with spin–orbit coupling, in PySCF, 3 runs (1 to 5 atoms): 29 to 322 s each on 4 vCPUs (AMD EPYC, Intel Xeon).", "CCSD(T) in a quadruple-zeta basis, in PySCF, 6 runs (1 to 4 atoms): 9 to 25 s each on 4 vCPUs (AMD EPYC)."]}